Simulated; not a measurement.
{"formula": "Sm3IrO7", "space_group": "Pm", "property": "lattice thermal conductivity", "of": {"temperature_K": 300}, "method": {"name": "harmonic phonons by finite displacements in r²SCAN", "program": "Our DFT code for the forces and phonopy 4.13 for the interpolation, with our own scripts for the force constants and sums", "known_error": "In our tests of r²SCAN, 11 of 136 crystals with a measured structure had an imaginary mode, and in 7 crystals whose lowest mode was at 20i to 73i cm⁻¹, VASP's lay within 9 cm⁻¹ of it."}, "notes": ["Wavevectors q are in the reciprocal axes of the conventional cell.", "Our tests of these vibrations against measurement had no crystal with a partly filled 4f shell in the core.", "The values leave out spin–orbit coupling.", "The remaining notes are on the crystal's structure and ground state.", "The crystal's structure is within 0.1 Å of space group Amm2.", "Sm is calculated as trivalent, with its 4f electrons held in the core, so their moment and levels are left out. Its PAW file is pslibrary's, regenerated with an added f projector that was set by agreement with VASP.", "Sm's empty 4f level may really lie below the conduction band, and narrow the gap.", "The ground state's values with spin–orbit coupling are our DFT code's without it, plus the changes that VASP finds in r²SCAN, since our DFT code can't add it with our PAW files that hold 4f electrons in the core.", "The magnetic orders were compared without spin–orbit coupling, which is strong on Ir, and can change which is lowest.", "r²SCAN can choose the wrong magnetic order, or give one to a crystal that really has none."], "caution": "Some of these results are doubtful; see the notes after them.", "values": {"conductivity_W_per_m_K": null}, "structure": {"cell": {"a": 6.514, "b": 7.409, "c": 6.598, "beta": 110.17}, "sites": [["Sm", "1a", 0, 0, 0], ["Sm", "1a", 0.4374, 0, 0.5607], ["Sm", "1b", 0.0452, 0.5, 0.1458], ["Sm", "1b", 0.5935, 0.5, 0.6074], ["Sm", "2c", 0.5547, 0.2471, 0.1165], ["Ir", "2c", 0.0136, 0.2517, 0.5728], ["O", "1a", 0.1055, 0, 0.6699], ["O", "1a", 0.3648, 0, 0.1954], ["O", "1a", 0.6261, 0, 0.9198], ["O", "1b", 0.4145, 0.5, 0.239], ["O", "1b", 0.6681, 0.5, 0.9675], ["O", "1b", 0.9176, 0.5, 0.4743], ["O", "2c", 0.0591, 0.291, 0.8787], ["O", "2c", 0.3123, 0.2933, 0.6073], ["O", "2c", 0.7005, 0.2108, 0.5148], ["O", "2c", 0.9462, 0.2124, 0.2545]], "relaxed_in": "r²SCAN", "starting_structure": "a calculated one from the Materials Project"}, "ground_state": {"method": "r²SCAN", "program": "our DFT code", "energy_above_hull_meV_per_atom": 2, "magnetic_order_without_4f_moments": "antiferromagnetic"}, "notes_on_the_results": {"notes": ["No conductivity was calculated, since the Boltzmann equation needs every phonon to be real.", "There are imaginary modes at 5 of the 8 wavevectors that were calculated. The lowest calculated mode is 95i cm⁻¹ at q = (0, 0, 1/2). It has 64% of its kinetic energy on O and 33% on Sm. O moves furthest. So the crystal would distort at 0 K, unless zero-point motion prevents it. Heat can make such a structure stable, which harmonic phonons can't show.", "The remaining notes are on the crystal's structure and ground state.", "The crystal's relaxation began in space group Cmcm with 22 atoms in the primitive cell, and didn't keep that symmetry.", "The pattern of the opposed spins is in doubt, since the order that was lowest in rougher runs seems to lack a change of structure by which the ground state gained.", "The ground state's band edges weren't searched for again with spin–orbit coupling, so its gap with that may be too wide.", "Without a U, the gap in r²SCAN of a compound with moments on an open d shell can be several times too narrow.", "By the formula's charges, its Ir has four 5d electrons, and in an octahedron spin–orbit coupling usually leaves such an ion with no moment (J = 0). So the real crystal may well have no moments on Ir, and no order of them. In our tests K₂OsBr₆ and Ba₂YIrO₆ kept their moments even with the coupling, though both are really non-magnetic (Warzanowski et al., doi:10.1103/PhysRevB.108.125120, 2023; and Hammerath et al., arXiv:1707.06027, 2017)."]}, "run_times": {"this_property": ["Our DFT code, r²SCAN single point, 327 runs (spin-polarised): from 63 s (22 atoms, 256 k-points) to 7.3 min (44 atoms, 128 k-points) on 16 vCPUs, summing to 18 h.", "Our DFT code, PBEsol+U single point, 9 runs (spin-polarised): from 48 s (22 atoms, 128 k-points) to 4.0 min (44 atoms, 96 k-points) on 16 vCPUs (AMD EPYC), summing to 14 min.", "Our DFT code, PBEsol+U search for the lowest filling of the orbitals (44 atoms, 9 k-points, spin-polarised, light settings): 85 s on 16 vCPUs (AMD EPYC).", "Our DFT code, PBEsol+U relaxation (44 atoms, 36 k-points, spin-polarised, 7 steps): 10 min on 16 vCPUs (AMD EPYC).", "Our DFT code, PBEsol+U single point with band energies, 2 runs (22 atoms, 128 k-points, spin-polarised): 83 s (bands at 103 k-points) and 2.1 min (bands at 196 k-points) on 16 vCPUs (AMD EPYC).", "Our DFT code, PBEsol+U DFPT permittivity and Born charges with their ground state (22 atoms, 128 k-points, 512-point k-mesh for the field's response in a reduced basis, spin-polarised): 10 min on 32 vCPUs (Intel Xeon).", "phonopy, phonon spectrum and thermal properties from given force constants (22 atoms): 7 s on 4 vCPUs (AMD EPYC).", "phonopy, phonon density of states from given force constants (22 atoms): 3 s on 4 vCPUs (AMD EPYC).", "Together these used 296 vCPU-hours."]}}